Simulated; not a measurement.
{"formula": "LaPtSn2", "space_group": "Cmcm", "property": "Mössbauer parameters", "of": {"nucleus": "119Sn"}, "method": {"name": "r²SCAN", "program": "dft", "known_error": "In our tests its isomer shifts missed 27 measured ones by 0.12 mm/s on average, and its splittings were typically a quarter off, and too large for tin(II)."}, "notes": ["The parameters are for atoms at rest. Velocities are for the γ ray of 23.87 keV. The splitting has the sign of eQVzz, for the excited level's tabulated quadrupole moment Q of −132 mb (Stone, IAEA, INDC(NDS)-0833, 2021). A site's number counts its element's sites in the structure's order.", "The isomer shift is against CaSnO₃ or SnO₂, from the density at the nucleus by a straight line that is fitted to the measured shifts of 27 sites. How well it ranks similar crystals hasn't been tested.", "Spin–orbit coupling is left out, which can move the gradients at and beside Pt and Sn. In our tests it moved some heavy elements' by next to nothing, and Bi's in Bi₂Se₃ by over half."], "values": {"sites": {"Sn1": {"isomer_shift_mm_per_s": 1.95, "quadrupole_splitting_mm_per_s": 1.19, "Vzz_1e21_V_per_m2": -14.1, "asymmetry": 0.33, "Vzz_axis": "along c"}, "Sn2": {"isomer_shift_mm_per_s": 1.78, "quadrupole_splitting_mm_per_s": -0.87, "Vzz_1e21_V_per_m2": 10.4, "asymmetry": 0.28, "Vzz_axis": "along b (towards a neighbouring Sn)"}, "Sn3": {"isomer_shift_mm_per_s": 1.87, "quadrupole_splitting_mm_per_s": -1.24, "Vzz_1e21_V_per_m2": 14.9, "asymmetry": 0.14, "Vzz_axis": "at 89° to its shortest bond (to Pt)"}}, "mean_isomer_shift_mm_per_s": 1.87}, "structure": {"cell": {"a": 4.688, "b": 17.806, "c": 9.528}, "sites": [["La", "4a", 0, 0, 0], ["La", "4c", 0, 0.2031, 0.25], ["Pt", "8f", 0, 0.3509, 0.5045], ["Sn", "4c", 0, 0.4161, 0.25], ["Sn", "4c", 0, 0.5741, 0.25], ["Sn", "8f", 0, 0.1982, 0.5927]], "relaxed_in": "r²SCAN", "starting_structure": "a calculated one from the Alexandria database"}, "ground_state": {"method": "r²SCAN", "program": "dft", "energy_above_hull_meV_per_atom": 0, "magnetic_order": "none"}, "notes_on_the_results": {"notes": ["By Löwdin's projections, Sn1's valence shell holds 1.44 s and 2.76 p electrons, of which the p orbital along the axis of Vzz holds 1.03 electrons, and the two across it 0.86 each on average; Sn2's valence shell holds 1.37 s and 2.99 p electrons, of which the p orbital along the axis of Vzz holds 0.86 electrons, and the two across it 1.06 each on average; Sn3's valence shell holds 1.38 s and 2.72 p electrons, of which the p orbital along the axis of Vzz holds 0.81 electrons, and the two across it 0.96 each on average. These counts move charge from anions to cations, so they compare only between sites with like neighbours, and to about 0.03 electron. In our tests such counts followed large changes of a gradient, but not always those of about 10%. In a few test crystals an s electron was worth about +3.6 mm/s of shift, and a p electron −0.4."]}, "run_times": {"this_property": ["r²SCAN single point with electric field gradients, 2 runs (16 atoms): 21 s (540 k-points) and 36 s (270 k-points) on 16 vCPUs.", "r²SCAN single point (16 atoms, 270 k-points): 23 s on 16 vCPUs (AMD EPYC).", "Together these used 21 vCPU-minutes."]}}